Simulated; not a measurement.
{"formula": "SrPt2Ga5", "space_group": "Immm", "property": "Bader charges", "method": {"name": "r²SCAN, with Bader's analysis of the density", "program": "our DFT code", "known_error": "In our tests on over 100 crystals, our DFT code's and VASP's mean charges of an element differed by 0.01 e in the median, and by about 0.3 e at most, in perchlorates, where our DFT code's match a calculation with all the electrons."}, "notes": ["Sites are numbered by element in the order of the structure's list, and are given only where an element's atoms differ by 0.05 e or more.", "A Bader charge is not an oxidation state: in a salt it's usually smaller, and in an alloy it also counts how the atoms share the space.", "Our own script averages the atoms' charges, and gives any maximum of the density on a bond between two like atoms of a non-metal or metalloid to those atoms.", "Electrons between the atoms, as in an electride, count as an atom's unless the density has a maximum there.", "The values leave out spin–orbit coupling."], "values": {"mean_charges_e": {"Sr": 1.42, "Pt": -1.46, "Ga": 0.3}, "charges_of_unlike_sites_e": {"Ga1": 0.35, "Ga2": 0.29}, "mean_basin_volumes_Å3": {"Sr": 18.8, "Pt": 24.8, "Ga": 16.6}}, "structure": {"cell": {"a": 4.124, "b": 7.266, "c": 10.103}, "sites": [["Sr", "2a", 0, 0, 0], ["Pt", "4j", 0.5, 0, 0.2625], ["Ga", "2d", 0.5, 0, 0.5], ["Ga", "8l", 0, 0.1933, 0.3513]], "relaxed_in": "r²SCAN", "starting_structure": "a calculated one from the Open Quantum Materials Database"}, "ground_state": {"method": "r²SCAN", "program": "our DFT code", "energy_above_hull_meV_per_atom": 25, "magnetic_order": "none"}, "run_times": {"this_property": ["Our DFT code, r²SCAN single point with Bader charges (8 atoms, 576 k-points): 33 s on 4 vCPUs (AMD EPYC)."]}}